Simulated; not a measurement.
{"formula": "Cs2P2Se6", "space_group": "Immm", "property": "Bader charges", "method": {"name": "r²SCAN+rVV10, with Bader's analysis of the density", "program": "our DFT code", "known_error": "In our tests on over 100 crystals, our DFT code's and VASP's mean charges of an element differed by 0.01 e in the median, and by about 0.3 e at most, in perchlorates, where our DFT code's match a calculation with all the electrons."}, "notes": ["Sites are numbered by element in the order of the structure's list, and are given only where an element's atoms differ by 0.05 e or more.", "A Bader charge is not an oxidation state: in a salt it's usually smaller, and in an alloy it also counts how the atoms share the space.", "Our own script averages the atoms' charges, and gives any maximum of the density on a bond between two like atoms of a non-metal or metalloid to those atoms.", "The remaining notes are on the crystal's structure and ground state.", "The gap in r²SCAN+rVV10 is typically 20 to 30% too narrow, by our tests."], "values": {"mean_charges_e": {"Cs": 0.8, "P": 0.53, "Se": -0.44}, "charges_of_unlike_sites_e": {"Se1": -0.3, "Se2": -0.52}, "mean_basin_volumes_Å3": {"Cs": 36.6, "P": 15.5, "Se": 36.2}}, "structure": {"cell": {"a": 7.417, "b": 8.857, "c": 9.808}, "sites": [["Cs", "4g", 0, 0.2692, 0], ["P", "4i", 0, 0, 0.3383], ["Se", "4h", 0, 0.1902, 0.5], ["Se", "8m", 0.2471, 0, 0.2264]], "relaxed_in": "r²SCAN+rVV10", "starting_structure": "a calculated one, made by putting other elements into a structure from the Materials Project or the Crystallography Open Database and relaxing it with the learned potential PET-OMat"}, "ground_state": {"method": "r²SCAN+rVV10", "program": "our DFT code", "energy_above_hull_meV_per_atom": 0, "magnetic_order": "none"}, "run_times": {"this_property": ["Our DFT code, r²SCAN+rVV10 single point with Bader charges (10 atoms, 5×5×5 k-mesh): 33 s on 4 vCPUs (Intel Xeon)."]}}